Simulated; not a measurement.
{"formula": "FrTlPb", "space_group": "Cm", "property": "band gap", "method": {"name": "HSE06, without phonons or spin–orbit coupling", "program": "dft", "known_error": "In our tests HSE06 closed several narrow gaps, of up to 0.3 eV, and an optical one of 0.75 eV. A zero can also be false where the real crystal has a lower symmetry."}, "notes": ["The remaining notes are on the crystal's structure and ground state.", "Nearly all the compounds of Fr from which the hull is built are copies of like elements' compounds, so a missing competing phase is likelier than usual."], "values": {"band_gap_eV": 0.0, "band_gap_with_spin_orbit_eV": null}, "structure": {"cell": {"a": 16.729, "b": 4.563, "c": 8.356, "beta": 119.33}, "sites": [["Fr", "2a", 0, 0, 0], ["Fr", "2a", 0.3266, 0, 0.3262], ["Tl", "2a", 0.0488, 0, 0.551], ["Tl", "2a", 0.6623, 0, 0.4603], ["Pb", "2a", 0.2709, 0, 0.772], ["Pb", "2a", 0.6667, 0, 0.8567]], "relaxed_in": "r²SCAN", "starting_structure": "a guess, made by putting other elements into another crystal's structure, with its cell estimated from like compounds, by learned potentials and a fit to DFT's volumes"}, "ground_state": {"method": "r²SCAN", "program": "dft", "energy_above_hull_meV_per_atom": 9, "band_gap_eV": 0.0, "band_gap_with_spin_orbit_eV": 0.0, "magnetic_order": "none"}, "notes_on_the_results": {"notes": ["HSE06 with spin–orbit coupling wasn't run, since so plain a metal would have no gap with it either."]}, "run_times": {"this_property": ["HSE06 single point with band energies (6 atoms, 72 k-points, bands at 9 k-points): 46 s on 16 vCPUs (Intel Xeon)."]}}